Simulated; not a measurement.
{"formula": "Ca4Bi2O", "space_group": "I4/mmm", "property": "shifts of the vibrations at Γ with pressure", "method": {"name": "harmonic modes at Γ, from force constants by displacements in r²SCAN+rVV10, in cells with 2% less and more volume, with the shape and atoms relaxed", "program": "The DFT code, with our own scripts for the modes and their slopes", "known_error": "In our tests on 14 insulators without moments, half of 62 measured slopes, all under 10 cm⁻¹ per GPa, were met within 0.4, and nine in ten within 1.1."}, "notes": ["A Grüneisen parameter is −d ln ν/d ln V, and a slope is that times the frequency over the bulk modulus, both at zero pressure and 0 K.", "In our tests, two codes' Grüneisen parameters differed by up to 0.15 for lines above 170 cm⁻¹, and mostly by up to 0.4 for those from 90 to 150, and none under 90 was compared. For a line near 90 cm⁻¹ that pressure softens fast, they were −5.9 and −4.4.", "Polar modes are taken at their transverse frequencies.", "The vibrations are calculated without spin–orbit coupling, which can shift them with such heavy atoms.", "The remaining notes are on the crystal's structure and ground state.", "Without spin–orbit coupling, the gap in r²SCAN+rVV10 of a compound of Pb, Bi or Po can be far wider than the real one, as it is in PbTe and Bi₂Te₃.", "With spin–orbit coupling a gap in r²SCAN+rVV10 is usually too narrow, so it needn't be nearer the real one than the gap without."], "structure": {"cell": {"a": 4.716, "c": 16.418}, "sites": [["Ca", "4c", 0, 0.5, 0], ["Ca", "4e", 0, 0, 0.1631], ["Bi", "4e", 0, 0, 0.3594], ["O", "2a", 0, 0, 0]], "relaxed_in": "r²SCAN+rVV10", "starting_structure": "a calculated one from the Materials Project"}, "values": {"highest_mode_slope_cm-1_per_GPa": 14.8, "highest_mode_gruneisen_parameter": 2.31, "least_gruneisen_parameter_of_modes_from_50_cm-1": 0.37, "modes": [{"frequency_cm-1": 63, "symmetry": "Eg", "allowed_in": "Raman", "gruneisen_parameter": 0.7, "slope_cm-1_per_GPa": 0.8, "kinetic_energy_and_motion": "Bi 93%"}, {"frequency_cm-1": 92, "symmetry": "A1g", "allowed_in": "Raman", "gruneisen_parameter": 1.0, "slope_cm-1_per_GPa": 1.9, "kinetic_energy_and_motion": "Bi 98%"}, {"frequency_cm-1": 123, "symmetry": "Eu", "allowed_in": "infrared", "gruneisen_parameter": 1.6, "slope_cm-1_per_GPa": 3.9, "kinetic_energy_and_motion": "Ca 66%, Bi 29%"}, {"frequency_cm-1": 145, "symmetry": "A2u", "allowed_in": "infrared", "gruneisen_parameter": 1.8, "slope_cm-1_per_GPa": 5.1, "kinetic_energy_and_motion": "Ca 58%, Bi 29%"}, {"frequency_cm-1": 148, "symmetry": "Eu", "allowed_in": "infrared", "gruneisen_parameter": 1.3, "slope_cm-1_per_GPa": 3.8, "kinetic_energy_and_motion": "Ca 99%"}, {"frequency_cm-1": 150, "symmetry": "Eg", "allowed_in": "Raman", "gruneisen_parameter": 1.8, "slope_cm-1_per_GPa": 5.2, "kinetic_energy_and_motion": "Ca 93%"}, {"frequency_cm-1": 163, "symmetry": "A1g", "allowed_in": "Raman", "gruneisen_parameter": 2.4, "slope_cm-1_per_GPa": 7.8, "kinetic_energy_and_motion": "Ca 98%"}, {"frequency_cm-1": 246, "symmetry": "Eu", "allowed_in": "infrared", "gruneisen_parameter": 0.81, "slope_cm-1_per_GPa": 3.9, "kinetic_energy_and_motion": "Ca 96%"}, {"frequency_cm-1": 303, "symmetry": "A2u", "allowed_in": "infrared", "gruneisen_parameter": 0.37, "slope_cm-1_per_GPa": 2.2, "kinetic_energy_and_motion": "Ca 60%, O 40%"}, {"frequency_cm-1": 327, "symmetry": "Eu", "allowed_in": "infrared", "gruneisen_parameter": 2.31, "slope_cm-1_per_GPa": 14.8, "kinetic_energy_and_motion": "O 88%; stretches Ca–O"}], "other_modes_as_cm-1_and_gruneisen_parameter": [[74, 13.8], [162, 0.9]], "bulk_modulus_GPa": 51, "percent_change_of_axes_for_1_percent_of_volume": {"a": 0.31, "c": 0.37}}, "ground_state": {"method": "r²SCAN+rVV10", "program": "dft", "energy_above_hull_meV_per_atom": 0, "magnetic_order": "none"}, "notes_on_the_results": {"notes": ["A separate calculation of its harmonic spectrum, by frozen waves, found no imaginary mode at its own wavevectors."]}, "run_times": {"this_property": ["r²SCAN+rVV10 relaxation in a fixed cell, 5 runs (7 atoms, 243 k-points): from 4 s (1 step) to 37 s (3 steps) on 16 vCPUs, summing to 74 s.", "r²SCAN+rVV10 finite-difference Γ-point phonons with their ground state, 3 runs (7 atoms, 147 k-points): 3.6 to 6.8 min each on 16 vCPUs (AMD EPYC), summing to 16 min.", "Together these used 4.6 vCPU-hours."]}}